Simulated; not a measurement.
{"formula": "AgAu5Al", "space_group": "P4/mmm", "property": "relaxed structure and formation energy", "method": {"name": "r²SCAN", "program": "dft", "known_error": "On alloys and other crystals with few anions or none in our tests, it missed measured formation enthalpies by 0.05 eV per atom and volumes by 1.5% on average. Its competing phases and elements may have used one too. Put on one zero, their energies agreed within 0.13 meV per atom in nine of ten, but about one magnetic run in fifty ended in another state."}, "notes": ["A learned potential took the relaxation's first steps, and DFT finished it. No distortion of lower symmetry was looked for, except any that an order of spins or orbitals brings, so the crystal may be unstable against one.", "The values with spin–orbit coupling rest on a further run, with no atom moved. All the others leave it out.", "The hull is built from a list of measured and predicted phases of these elements, in the same method. Most of those were relaxed by a learned potential and then loosely by DFT, which in a few left the potential's cell as it was.", "In our tests the cohesive energies of 22 transition metals missed by 0.4 eV per atom on average, and a compound carries its elements' errors in proportion.", "The states at the Fermi level are averaged over about 0.1 eV.", "A label such as Au1 counts that element's sites, in the structure's order.", "The formation energy is relative to fcc Ag, fcc Au and fcc Al.", "Our list of phases has no other structure of this formula, so none was compared."], "values": {"formation_energy_eV_per_atom": -0.173, "energy_above_hull_meV_per_atom": 2, "cohesive_energy_eV_per_atom": 3.54, "band_gap_eV": 0.0, "states_at_fermi_level_per_eV_per_atom": 0.26, "unenhanced_sommerfeld_coefficient_mJ_per_K2_per_mol_of_atoms": 0.62, "density_g_per_cm3": 14.87, "volume_Å3_per_atom": 17.86, "magnetic_order": "none", "formation_energy_with_spin_orbit_eV_per_atom": -0.174, "band_gap_with_spin_orbit_eV": 0.0, "states_at_fermi_level_with_spin_orbit_per_eV_per_atom": 0.27, "dimensions_of_bonding": 3, "is_polar": false, "nearest_neighbours_Å": {"Au–Al": 2.59, "Ag–Au": 2.93, "Au–Au": 2.93}, "neighbours": {"Ag": "12 Au (8 at 2.93 and 4 at 2.96 Å) [cuboctahedron]", "Au1": "8 Au at 2.93 Å and 4 Ag at 2.96 Å [cuboctahedron]", "Au2": "2 Al at 2.59 Å (108° apart), 2 Ag at 2.93 Å and 7 Au (2 at 2.93, 4 at 2.96 and 1 at 3.05 Å)", "Al": "8 Au at 2.59 Å [cube]"}, "lowest_mixture_of_other_formulas": [{"formula": "Au4Al", "space_group": "P2_13", "share_of_atoms": 0.714, "formation_energy_eV_per_atom": -0.212, "structure_is_from": "the Materials Project"}, {"formula": "AgAu", "space_group": "P4/mmm", "share_of_atoms": 0.286, "formation_energy_eV_per_atom": -0.079, "structure_is_by_analogy": true}], "energy_above_that_mixture_meV_per_atom": 2}, "structure": {"cell": {"a": 4.182, "c": 7.15}, "sites": [["Ag", "1a", 0, 0, 0], ["Au", "1c", 0.5, 0.5, 0], ["Au", "4i", 0, 0.5, 0.287], ["Al", "1d", 0.5, 0.5, 0.5]], "relaxed_in": "r²SCAN", "before_relaxation": {"source": "a calculated one from the Alexandria database", "space_group": "P4/mmm", "cell": {"a": 4.212, "c": 7.254}, "sites": [["Ag", "1a", 0, 0, 0], ["Au", "1c", 0.5, 0.5, 0], ["Au", "4i", 0, 0.5, 0.2879], ["Al", "1d", 0.5, 0.5, 0.5]]}}, "notes_on_the_results": {"notes": ["The relaxed crystal is itself among the listed phases, one from Alexandria.", "No lower state came from starting with parallel spins."]}, "run_times": {"relaxation_and_ground_state": ["The learned potential PET-MAD, first guess at the structure, which DFT may not use (7 atoms): 13 s on 4 vCPUs (AMD EPYC).", "r²SCAN single point, 5 runs (7 atoms): from 7 s (294 k-points, light settings) to 16 s (720 k-points) on 4 vCPUs (AMD EPYC), summing to 54 s.", "r²SCAN relaxation (7 atoms, 294 k-points, 7 steps): 16 s on 4 vCPUs (AMD EPYC).", "r²SCAN relaxation (7 atoms, 720 k-points, 7 steps): 17 s on 16 vCPUs (AMD EPYC).", "r²SCAN single point with band energies (7 atoms, 384 k-points, bands at 179 k-points): 16 s on 4 vCPUs (AMD EPYC).", "r²SCAN single point with density of states (7 atoms, 144 k-points, 1,152-point k-mesh for the density of states): 15 s on 4 vCPUs (AMD EPYC).", "r²SCAN+SOC single point with density of states (7 atoms, 144 k-points, 1,152-point k-mesh for the density of states): 18 s on 16 vCPUs (AMD EPYC).", "Together these used 17 vCPU-minutes."]}}